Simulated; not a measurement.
{"series": "Ru(cyclo[CH2CHCHCHCHCH])(PhEt)* (PhEt is ethylbenzene, C8H10), on the clean faces of conductors", "what_changes": "the face", "about": "These values are gathered from the members' own records, and the series may have further members that aren't given here. A pair of members is compared in the methods that have both. The methods disagree on it if two put it in opposite orders, each by more than any stated margin, and it's otherwise too close to tell if one is within that margin. Signs are counted likewise. A percentage is null where the mean size is within the margin. Agreement between methods doesn't show that they're right.", "quantities": [{"quantity": "the energy of Ru(solid) + 14 CH4(g) → Ru(cyclo[CH2CHCHCHCHCH])(PhEt)* + 19.5 H2(g), in eV", "methods_and_checks": ["Plane-wave PAW DFT. rev-vdW-DF2 made the structures and vibrations, from starts that learned potentials proposed, and r²SCAN+rVV10, optB88-vdW and RPBE are single points on those structures. optB88-vdW is close kin to rev-vdW-DF2, so their agreement shows little, and RPBE has no dispersion, so it binds large fragments too weakly. A star marks what is adsorbed. Each fragment is alone in its cell on a clean face, where a film that grows is crowded and rough. Energies are electronic, with no zero-point energy unless they say so. Against 9 binding energies of H, O and small molecules on Ru, Rh and Ir, derived from measurements, the mean absolute error was 0.33 eV (29% of the mean size) in rev-vdW-DF2, 0.49 (43%) in r²SCAN+rVV10, 0.33 (29%) in optB88-vdW and 0.29 (25%) in RPBE. In rev-vdW-DF2, all of them were too strong. RPBE's error is mostly that of NH₃ and two alkanes, which it binds too weakly or not at all. In rev-vdW-DF2, 7 differences between them of over 0.2 eV (0.61 on average) were 25% off, and 100% had the right sign. So rev-vdW-DF2 missed our pass mark (0.2 eV and 25%, with differences under 50% off and 85% right in sign). Trends between faces are barely tested. No measured case had a halogen, a precursor or a large ligand, or was on Mo or a compound. In all 26 whole reactions that were checked against tabulated enthalpies (of metal halides, carbonyls and RuO₄), all four methods put the way from the gaseous precursor to the film too far uphill, by a mean 1.6 to 1.9 eV a molecule (47% to 57% of the mean size). Their spread doesn't show this error, and how it's shared among the steps is unknown."], "members": [{"member": "Ru(0001)", "note": "It has a ring that lies on the slab, and holds its Ru by only one carbon, so it's well on the way to splitting.", "rev-vdW-DF2": 11.32, "r²SCAN+rVV10": 12.51, "optB88-vdW": 11.56, "RPBE": 16.86}, {"member": "Ru(10-11)", "note": "It has a ring that lies on the slab, and holds its Ru by only one carbon, so it's well on the way to splitting.", "rev-vdW-DF2": 9.9, "r²SCAN+rVV10": 11.09, "optB88-vdW": 10.05, "RPBE": 15.19}, {"member": "Ru(10-15)", "note": "It has a ring that lies on the slab, and holds its Ru by only one carbon, so it's well on the way to splitting. In DFT 1 of its 4 starts didn't stay whole, and the lowest of those became Ru(PhEt)* + cyclo[CH2CHCHCHCHCH]*, so this minimum may be a high and short-lived one, whose energy is no guide to how strongly the face binds it.", "rev-vdW-DF2": 9.51, "r²SCAN+rVV10": 10.69, "optB88-vdW": 9.71, "RPBE": 15.01}], "agreement": {"margin": 0.05, "all methods but RPBE": {"on_each_member's_sign": {"agree": 3, "disagree": 0}, "on_each_pair's_order": {"agree": 3, "disagree": 0}}, "all methods": {"on_each_member's_sign": {"agree": 3, "disagree": 0}, "on_each_pair's_order": {"agree": 3, "disagree": 0}}, "r²SCAN+rVV10 against rev-vdW-DF2": {"on_each_member's_sign": {"agree": 3, "disagree": 0}, "on_each_pair's_order": {"agree": 3, "disagree": 0}, "mean_difference": 1.19, "mean_absolute_difference_as_percent_of_the_mean_size": 11.6, "mean_absolute_difference_in_changes_between_members_as_percent_of_their_mean_size": 0.6}, "optB88-vdW against rev-vdW-DF2": {"on_each_member's_sign": {"agree": 3, "disagree": 0}, "on_each_pair's_order": {"agree": 3, "disagree": 0}, "mean_difference": 0.197, "mean_absolute_difference_as_percent_of_the_mean_size": 1.9, "mean_absolute_difference_in_changes_between_members_as_percent_of_their_mean_size": 5.0}, "RPBE against rev-vdW-DF2": {"on_each_member's_sign": {"agree": 3, "disagree": 0}, "on_each_pair's_order": {"agree": 3, "disagree": 0}, "mean_difference": 5.44, "mean_absolute_difference_as_percent_of_the_mean_size": 53.1, "mean_absolute_difference_in_changes_between_members_as_percent_of_their_mean_size": 13.8}}}]}